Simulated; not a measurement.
{"formula": "HfZr2Ni2Pd2As4", "space_group": "Pm", "property": "Bader charges", "method": {"name": "r²SCAN, with Bader's analysis of the density", "program": "our DFT code", "known_error": "In our tests on over 100 crystals, our DFT code's and VASP's mean charges of an element differed by 0.01 e in the median, and by about 0.3 e at most, in perchlorates, where our DFT code's match a calculation with all the electrons."}, "notes": ["Sites are numbered by element in the order of the structure's list, and are given only where an element's atoms differ by 0.05 e or more.", "A Bader charge is not an oxidation state: in a salt it's usually smaller, and in an alloy it also counts how the atoms share the space.", "Our own script averages the atoms' charges, and gives any maximum of the density on a bond between two like atoms of a non-metal or metalloid to those atoms.", "Electrons between the atoms, as in an electride, count as an atom's unless the density has a maximum there.", "The values leave out spin–orbit coupling."], "values": {"mean_charges_e": {"Hf": 1.76, "Zr": 1.63, "Ni": -0.21, "Pd": -0.48, "As": -0.91}, "charges_of_unlike_sites_e": {"Pd1": -0.55, "Pd2": -0.41, "As1": -0.92, "As2": -1.12, "As3": -0.83, "As4": -0.77}, "mean_basin_volumes_Å3": {"Hf": 13.6, "Zr": 13.9, "Ni": 12.8, "Pd": 18.6, "As": 21.0}}, "structure": {"cell": {"a": 6.595, "b": 3.861, "c": 7.388, "beta": 91.04}, "sites": [["Hf", "1a", 0, 0, 0], ["Zr", "1b", 0.0661, 0.5, 0.6148], ["Zr", "1b", 0.5546, 0.5, 0.4806], ["Ni", "1a", 0.9101, 0, 0.3606], ["Ni", "1b", 0.151, 0.5, 0.2491], ["Pd", "1a", 0.3753, 0, 0.7455], ["Pd", "1b", 0.6774, 0.5, 0.873], ["As", "1a", 0.2755, 0, 0.399], ["As", "1a", 0.7804, 0, 0.6662], ["As", "1b", 0.282, 0.5, 0.9504], ["As", "1b", 0.7826, 0.5, 0.1961]], "relaxed_in": "r²SCAN", "starting_structure": "a calculated one from the Open Quantum Materials Database"}, "ground_state": {"method": "r²SCAN", "program": "our DFT code", "energy_above_hull_meV_per_atom": 12, "magnetic_order": "none"}, "run_times": {"this_property": ["Our DFT code, r²SCAN single point with Bader charges (11 atoms, 480 k-points): 39 s on 16 vCPUs (AMD EPYC)."]}}